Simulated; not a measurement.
{"formula": "P", "space_group": "Cmce", "property": "point defect", "of": {"defect": "P vacancy"}, "method": {"name": "HSE06 supercell at one k-point, with the atoms relaxed from where r²SCAN+rVV10 left them after a search in PBEsol, and corrected for its size, with r²SCAN+rVV10's changes of energy in a larger supercell of 96 atoms", "program": "VASP 6.6.1, with our DFT code for the band gap and the permittivities, our DFT code for the step to the valence-band top and the gap's change on relaxing, and pydefect 0.10.1 for the correction", "known_error": "This sort of defect wasn't checked systematically, but donors' levels deeper than 0.1 eV were 0.3 eV from measured ones on average, and anion vacancies' 0.5 eV; those tests had no larger supercell, no relaxation in the hybrid and no host whose gap r²SCAN closes. Any check of this hybrid's levels against measurement, here or in the notes, used r²SCAN's step from the supercell's highest filled level to the valence-band top. None was repeated with the hybrid's own step, which is used here. That step is calculated in our DFT code, and is taken to be the same in VASP."}, "notes": ["Charges from +3 to −3 were calculated, in a supercell of 48 atoms whose images lie 9.9 Å apart. There, at one mean-value k-point, away from Γ, VASP relaxed 20 defect structures with PBEsol, and then, with r²SCAN+rVV10, the best at each charge that the defect held. A relaxation stops, often at its first step in the second functional, once it is predicted to gain under 4 meV more in the first or 8 meV in the second, and that gain is counted. One that runs out of steps may have up to 50 meV left. The size correction (after Kumagai and Oba) uses a static permittivity of 7.0 to 13.4 by axis, from our DFT code's perturbation theory with r²SCAN. That functional gives this crystal next to no gap, so the permittivity is a rough one, from a coarse k-mesh that avoids the points of high symmetry, and with the response to a field in HSE06.", "A shallow level's depth isn't the hybrid's own, since the model takes its mass and permittivity from the study in r²SCAN."], "caution": "Some of these results are doubtful; see the notes after them.", "values": {"host_band_gap_eV": 0.53, "stable_charges": [0, -1], "transition_levels": [{"charges": "0/-1", "above_valence_band_eV": 0.02, "below_conduction_band_eV": 0.51, "kind": "shallow acceptor"}]}, "structure": {"cell": {"a": 3.302, "b": 10.695, "c": 4.467}, "sites": [["P", "8f", 0, 0.0991, 0.0851]], "relaxed_in": "r²SCAN+rVV10", "starting_structure": "a measured one from the Crystallography Open Database"}, "ground_state": {"method": "r²SCAN+rVV10", "program": "our DFT code", "energy_above_hull_meV_per_atom": 0, "magnetic_order": "none"}, "notes_on_the_results": {"notes": ["VASP then relaxed the perfect cell and five of the defect's structures in HSE06, on the same lattice but without dispersion forces. The perfect cell's atoms moved by up to 0.01 Å, which gained 0.04 eV, and the defect's structures were given the same moves beforehand. The valence-band top is the perfect cell's highest level, moved by HSE06's own step from its k-point to the true top. The gap of 0.53 eV is HSE06's by our DFT code on r²SCAN's structure, plus the 0.13 eV by which relaxing widened it in the crystal's own cell. The step from the perfect cell's highest filled level to the valence-band top is 0.75 eV, by two HSE06 runs in our DFT code: the relaxed perfect supercell at its one k-point, and the crystal's own cell on a k-mesh, with its atoms given that part of the supercell's moves which keeps the crystal's symmetry. Having only one k-point shifts that level, usually downwards through the exact exchange, and counting the step from it cancels that error.", "With r²SCAN+rVV10, VASP also relaxed the states that are stable or nearly so in a larger supercell, of 96 atoms whose images lie 13.3 Å apart, and corrected them likewise. That changed their energies by −0.06 eV at −1. HSE06 wasn't run in that cell, and its energies at those charges are given the same changes.", "As the Fermi level rises through the gap, the defect's charge goes from 0 to −1. (0/−1) is shallow: no deeper state of its hole was found, and a hydrogen-like model with a calculated band mass of 0.17 free-electron masses binds it by roughly 0.023 eV. No positive state was found to be stable in the gap (though the crossing (+1/−1) lies only 0.42 eV inside the valence band).", "Counting from the valence-band top, the study from r²SCAN+rVV10's energies, in HSE06's gap of 0.40 eV on r²SCAN's structure, has (0/−1) shallow, about 0.023 eV from the valence-band top by a hydrogen-like model.", "At a charge of −1, its 3 nearest P (at first 2.22 Å away) move by 0.3 to 0.7 Å inwards.", "The defect's own relaxation in HSE06 gained 0.02 eV at +1, 0.02 eV at 0, 0.02 eV at −1, 0.02 eV at −2 and 0.02 eV at −3.", "With so narrow a gap in r²SCAN the bands are far from parabolic, so the band mass is rough, and so is a shallow level's depth.", "The remaining notes are on the crystal's structure and ground state.", "The ground state's bands, in r²SCAN+rVV10, touch or overlap only slightly, and that functional can close a real gap."]}, "run_times": {"this_property": ["Our DFT code, r²SCAN single point, 2 runs (4 atoms): 2 s (144 k-points) and 6 s (2,646 k-points) on 4 vCPUs (AMD EPYC).", "Our DFT code, r²SCAN single point with band energies, 3 runs (4 atoms): from 3 s (576 k-points, bands at 4 k-points) to 6 s (576 k-points, bands at 429 k-points) on 4 vCPUs (AMD EPYC), summing to 12 s.", "Our DFT code, r²SCAN single point with band energies (4 atoms, 576 k-points, bands at 1,475 k-points): 5 s on 16 vCPUs (AMD EPYC).", "Our DFT code, HSE06 single point with band energies, 2 runs (4 atoms, 300 k-points): 18 s (bands at 2 k-points) and 21 s (bands at 4 k-points) on 16 vCPUs (AMD EPYC).", "Our DFT code, r²SCAN DFPT permittivity and Born charges with their ground state, stopped by an error (4 atoms, 135 k-points): 3 s on 16 vCPUs (AMD EPYC).", "Our DFT code, HSE06 DFPT permittivity and Born charges with their ground state (4 atoms, 135 k-points): 2.9 min on 16 vCPUs (AMD EPYC).", "Our DFT code, r²SCAN DFPT Γ-point phonons with their ground state (4 atoms, 135 k-points): 45 s on 4 vCPUs (AMD EPYC).", "pydefect, finite-size charge corrections, 26 runs: 2 to 3 s each on 4 vCPUs (AMD EPYC), summing to 60 s.", "Our DFT code, HSE06 single point of the perfect supercell for the step to the valence-band top (48 atoms, 1 k-point): 11 s on 16 vCPUs (Intel Xeon).", "Our DFT code, HSE06 single point with band edges, on the relaxed atoms, for the step to the valence-band top (4 atoms, 240 k-points): 60 s on 16 vCPUs (Intel Xeon).", "Our DFT code, HSE06 single point with band edges for the step to the valence-band top (4 atoms, 240 k-points): 45 s on 16 vCPUs (Intel Xeon).", "Its runs, timed or not, include those on the perfect crystal, and the semilocal search for the defect's structures."]}}